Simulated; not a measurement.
{"formula": "SrCuIn4", "space_group": "Cmcm", "property": "Bader charges", "method": {"name": "r²SCAN, with Bader's analysis of the density", "program": "our DFT code", "known_error": "In our tests on over 100 crystals, our DFT code's and VASP's mean charges of an element differed by 0.01 e in the median, and by about 0.3 e at most, in perchlorates, where our DFT code's match a calculation with all the electrons."}, "notes": ["Sites are numbered by element in the order of the structure's list, and are given only where an element's atoms differ by 0.05 e or more.", "A Bader charge is not an oxidation state: in a salt it's usually smaller, and in an alloy it also counts how the atoms share the space.", "Our own script averages the atoms' charges, and gives any maximum of the density on a bond between two like atoms of a non-metal or metalloid to those atoms.", "Electrons between the atoms, as in an electride, count as an atom's unless the density has a maximum there."], "values": {"mean_charges_e": {"Sr": 1.33, "Cu": -0.52, "In": -0.2}, "charges_of_unlike_sites_e": {"In1": -0.33, "In2": -0.18, "In3": -0.15}, "mean_basin_volumes_Å3": {"Sr": 19.9, "Cu": 17.8, "In": 27.0}}, "structure": {"cell": {"a": 4.53, "b": 17.178, "c": 7.494}, "sites": [["Sr", "4c", 0, 0.3796, 0.25], ["Cu", "4c", 0, 0.7273, 0.25], ["In", "4a", 0, 0, 0], ["In", "4c", 0, 0.5732, 0.25], ["In", "8f", 0, 0.1869, 0.0514]], "relaxed_in": "r²SCAN", "starting_structure": "a calculated one from the Alexandria database"}, "ground_state": {"method": "r²SCAN", "program": "our DFT code", "energy_above_hull_meV_per_atom": 7, "magnetic_order": "none"}, "run_times": {"this_property": ["Our DFT code, r²SCAN single point with Bader charges (12 atoms, 360 k-points): 18 s on 16 vCPUs (AMD EPYC)."]}}